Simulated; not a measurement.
{"formula": "YInF6", "space_group": "Fm-3m", "property": "effective masses", "method": {"name": "r²SCAN without spin–orbit coupling or phonons, as the bare bands' conductivity masses, averaged over each edge's carriers at 300 K", "program": "The DFT code and BoltzTraP2 26.3.1", "known_error": "We have no test on bands as narrow as its holes', whose masses depend strongly on the functional, and whose real carriers often hop as small polarons, while in our tests the electrons' masses of 12 semiconductors were 8% off HSE06's."}, "notes": ["The distance to the next band is the least at one k-point, among the states within 0.1 eV of the edge.", "The remaining notes are on the crystal's structure and ground state.", "The gap of a halide in r²SCAN is typically 25 to 35% too narrow, by our tests."], "structure": {"cell": {"a": 8.488}, "sites": [["Y", "4a", 0, 0, 0], ["In", "4b", 0.5, 0.5, 0.5], ["F", "24e", 0.2558, 0, 0]], "relaxed_in": "r²SCAN", "starting_structure": "a calculated one from the Alexandria database"}, "values": {"electron_mass_mₑ": 0.68, "electron_density_of_states_mass_mₑ": 0.67, "effective_density_of_conduction_states_at_300_K_per_cm3": 1.4e+19, "conduction_bottom_at": "Γ", "distance_to_the_next_conduction_band_eV": 2.54, "hole_mass_mₑ": 4.7, "hole_density_of_states_mass_mₑ": 19, "effective_density_of_valence_states_at_300_K_per_cm3": 2.1e+21, "valence_top_at": "Γ", "distance_to_the_next_valence_band_eV": 0.0}, "ground_state": {"method": "r²SCAN", "program": "dft", "energy_above_hull_meV_per_atom": 53, "magnetic_order": "none"}, "notes_on_the_results": {"notes": ["Three bands meet at the valence top."]}, "run_times": {"this_property": ["r²SCAN single point with band energies, 4 runs (8 atoms, 4×4×4 k-mesh): from 5 s (bands at 1 k-point) to 10 s (bands at 112 k-points) on 4 vCPUs (AMD EPYC), summing to 30 s.", "r²SCAN single point with band energies, 2 runs (8 atoms, 4×4×4 k-mesh, bands at 320 k-points): 7 to 10 s each on 16 vCPUs (AMD EPYC).", "BoltzTraP2, band interpolation and Boltzmann transport (8 atoms, 9 bands, 195 irreducible k-points): 6 s on 4 vCPUs (AMD EPYC).", "Together these used 6.9 vCPU-minutes."]}}